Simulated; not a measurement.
{"formula": "Na2SrU2O7", "space_group": "I4/mmm", "property": "band gap", "method": {"name": "HSE06, without phonons or spin–orbit coupling", "program": "dft", "known_error": "We have no test on such magnets, and in our tests on four magnetic dioxides of actinides HSE06 missed the measured gap by 0.3 eV on average."}, "notes": ["Whether the gap is direct is judged in the zone of the magnetic cell, which is twice as large as the crystal's primitive cell and folds its bands.", "Spin–orbit coupling, which is left out, splits a partly filled f shell, and may change this gap markedly.", "The remaining notes are on the crystal's structure and ground state.", "The ground state's moments on uranium are the spins alone, without the orbital moments that spin–orbit coupling brings. The real moments on uranium, and their order, may be quite different, or they may vanish.", "r²SCAN+U can choose the wrong magnetic order, or give one to a crystal that really has none."], "structure": {"cell": {"a": 4.328, "c": 20.115}, "sites": [["Na", "4d", 0, 0.5, 0.25], ["Sr", "2a", 0, 0, 0], ["U", "4e", 0, 0, 0.3935], ["O", "2b", 0, 0, 0.5], ["O", "4e", 0, 0, 0.2924], ["O", "8g", 0, 0.5, 0.0923]], "relaxed_in": "r²SCAN+U (U = 1 eV on uranium)", "starting_structure": "a calculated one from the Alexandria database"}, "values": {"band_gap_eV": 3.81, "gap_type": "indirect", "least_direct_gap_eV": 3.85, "band_gap_with_spin_orbit_eV": null, "sizes_of_the_largest_moments_within_atomic_spheres_μB": {"U": 0.85}}, "ground_state": {"method": "r²SCAN+U", "program": "dft", "energy_above_hull_meV_per_atom": 31, "band_gap_eV": 2.48, "band_gap_with_spin_orbit_eV": 2.06, "magnetic_order": "antiferromagnetic"}, "notes_on_the_results": {"notes": ["HSE06 with spin–orbit coupling isn't set up here for magnets. The change that the coupling makes in r²SCAN+U would leave a gap of 3.39 eV, but what it does to this partly filled shell there needn't hold in HSE06."]}, "run_times": {"this_property": ["HSE06 single point with band energies, 2 runs (24 atoms, 20 k-points, bands at 7 k-points, spin-polarised): 6.0 to 11 min each on 16 vCPUs.", "PBEsol+U single point, 2 runs (24 atoms, 15 k-points, spin-polarised): 48 to 59 s each on 4 vCPUs (Intel Xeon).", "PBEsol+U search for the lowest filling of the orbitals (24 atoms, 15 k-points, spin-polarised, light settings): 48 s on 4 vCPUs (Intel Xeon).", "Together these used 4.7 vCPU-hours."]}}